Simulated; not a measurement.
{"formula": "WFe2Pt3", "space_group": "P4/mmm", "property": "Bader charges", "method": {"name": "r²SCAN, with Bader's analysis of the density", "program": "our DFT code", "known_error": "In our tests on over 100 crystals, our DFT code's and VASP's mean charges of an element differed by 0.01 e in the median, and by about 0.3 e at most, in perchlorates, where our DFT code's match a calculation with all the electrons."}, "notes": ["Sites are numbered by element in the order of the structure's list, and are given only where an element's atoms differ by 0.05 e or more.", "A Bader charge is not an oxidation state: in a salt it's usually smaller, and in an alloy it also counts how the atoms share the space.", "Our own script averages the atoms' charges, and gives any maximum of the density on a bond between two like atoms of a non-metal or metalloid to those atoms.", "Electrons between the atoms, as in an electride, count as an atom's unless the density has a maximum there.", "The values leave out spin–orbit coupling.", "The remaining notes are on the crystal's structure and ground state.", "r²SCAN puts the magnetic metals Cr, Fe and Co too low in energy beside many of their compounds, so one that has been made can seem unstable, most of all where that element is among its competing phases.", "r²SCAN can give a metal moments that are too large, or that the real one lacks, and can choose the wrong order."], "structure": {"cell": {"a": 2.734, "c": 11.526}, "sites": [["W", "1a", 0, 0, 0], ["Fe", "2g", 0, 0, 0.3392], ["Pt", "1d", 0.5, 0.5, 0.5], ["Pt", "2h", 0.5, 0.5, 0.1733]], "relaxed_in": "r²SCAN", "starting_structure": "a calculated one from the Alexandria database"}, "values": {"mean_charges_e": {"W": 0.92, "Fe": 0.74, "Pt": -0.8}, "charges_of_unlike_sites_e": {"Pt1": -0.77, "Pt2": -0.82}, "mean_basin_volumes_Å3": {"W": 13.3, "Fe": 10.3, "Pt": 17.5}}, "ground_state": {"method": "r²SCAN", "program": "our DFT code", "energy_above_hull_meV_per_atom": 17, "magnetic_order": "antiferromagnetic"}, "run_times": {"this_property": ["Our DFT code, r²SCAN single point with Bader charges (12 atoms, 648 k-points, spin-polarised): 35 s on 16 vCPUs (AMD EPYC)."]}}